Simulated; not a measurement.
{"formula": "C17H18N2O", "space_group": "P2_1", "property": "band gap", "method": {"name": "HSE06, without phonons or spin–orbit coupling, but for the values that name the coupling", "program": "dft", "known_error": "In our tests on crystals of molecules or rare-gas atoms, HSE06's gap was 2 to 4.6 eV narrower than our G₀W₀'s and 3.8 narrower than one measured band gap, though 0.3 above one edge of absorption."}, "notes": ["Coordinates of k are in the reciprocal axes of the conventional cell."], "structure": {"cell": {"a": 8.869, "b": 8.351, "c": 9.739, "beta": 112.91}, "sites": [["C", "2a", 0.0109, 0, 0.3199], ["C", "2a", 0.0773, 0.0845, 0.9951], ["C", "2a", 0.1107, 0.047, 0.483], ["C", "2a", 0.1488, 0.5863, 0.7537], ["C", "2a", 0.1506, 0.7509, 0.779], ["C", "2a", 0.2681, 0.6858, 0.4406], ["C", "2a", 0.2665, 0.5208, 0.4181], ["C", "2a", 0.288, 0.9719, 0.3536], ["C", "2a", 0.292, 0.0356, 0.5022], ["C", "2a", 0.2964, 0.7916, 0.342], ["C", "2a", 0.291, 0.4581, 0.2961], ["C", "2a", 0.2967, 0.5044, 0.7952], ["C", "2a", 0.2979, 0.8329, 0.8423], ["C", "2a", 0.3197, 0.5626, 0.1976], ["C", "2a", 0.3241, 0.7265, 0.2214], ["C", "2a", 0.4441, 0.5865, 0.8595], ["C", "2a", 0.4455, 0.7504, 0.8833], ["H", "2a", 0.0055, 0.8839, 0.0725], ["H", "2a", 0.014, 0.3701, 0.6874], ["H", "2a", 0.0175, 0.0284, 0.8848], ["H", "2a", 0.0345, 0.8131, 0.7486], ["H", "2a", 0.0792, 0.1689, 0.5028], ["H", "2a", 0.0821, 0.9684, 0.559], ["H", "2a", 0.2482, 0.7307, 0.5367], ["H", "2a", 0.2455, 0.4413, 0.497], ["H", "2a", 0.2845, 0.3301, 0.2756], ["H", "2a", 0.2961, 0.3757, 0.7783], ["H", "2a", 0.2981, 0.9614, 0.8593], ["H", "2a", 0.3494, 0.1535, 0.523], ["H", "2a", 0.3367, 0.5173, 0.1004], ["H", "2a", 0.3473, 0.8053, 0.1434], ["H", "2a", 0.3646, 0.9595, 0.5951], ["H", "2a", 0.3829, 0.0265, 0.3235], ["H", "2a", 0.4383, 0.3114, 0.0661], ["H", "2a", 0.4407, 0.0231, 0.1078], ["O", "2a", 0.1419, 0.2175, 0.0119], ["N", "2a", 0.0707, 0.9887, 0.1029], ["N", "2a", 0.127, 0.0393, 0.2508]], "relaxed_in": "r²SCAN+rVV10", "starting_structure": "a measured one from the Crystallography Open Database"}, "values": {"band_gap_eV": 5.02, "gap_type": "direct", "valence_top_at": "zone-boundary point k = (0.5, 0, 0)", "conduction_bottom_at": "zone-boundary point k = (0.5, 0, 0)", "least_direct_gap_eV": 5.02, "band_gap_with_spin_orbit_eV": 5.02}, "ground_state": {"method": "r²SCAN+rVV10", "program": "dft", "energy_above_hull_meV_per_atom": 181, "band_gap_eV": 4.02, "magnetic_order": "none"}, "notes_on_the_results": {"notes": ["Spin–orbit coupling doesn't change the gap in r²SCAN on this structure, and so is taken not to change HSE06's."]}, "run_times": {"this_property": ["HSE06 single point with band energies (76 atoms, 12 k-points, bands at 6 k-points): 51 s on 32 vCPUs (Intel Xeon).", "r²SCAN single point, 2 runs (76 atoms): 19 s (16 k-points) and 28 s (60 k-points) on 16 vCPUs (Intel Xeon).", "r²SCAN single point with band energies, 3 runs (76 atoms, 16 k-points): from 18 s (bands at 14 k-points) to 2.7 min (bands at 76 k-points) on 16 vCPUs (Intel Xeon), summing to 3.8 min.", "r²SCAN+SOC single point with band energies (76 atoms, 16 k-points, with a search for the band edges over many further k-points): 6.3 min on 16 vCPUs (Intel Xeon).", "Together these used 3.4 vCPU-hours.", "Of these, the runs added for a study of the band edges with spin–orbit coupling (methods run: r²SCAN, r²SCAN+SOC) used 2.9 vCPU-hours.", "A calculation may also rest on runs that weren't added for it."]}}